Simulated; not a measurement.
{"formula": "TaNbSe4", "space_group": "P-6m2", "property": "Bader charges", "method": {"name": "r²SCAN+rVV10, with Bader's analysis of the density", "program": "our DFT code", "known_error": "In our tests on over 100 crystals, our DFT code's and VASP's mean charges of an element differed by 0.01 e in the median, and by about 0.3 e at most, in perchlorates, where our DFT code's match a calculation with all the electrons."}, "notes": ["Sites are numbered by element in the order of the structure's list, and are given only where an element's atoms differ by 0.05 e or more.", "A Bader charge is not an oxidation state: in a salt it's usually smaller, and in an alloy it also counts how the atoms share the space.", "Our own script averages the atoms' charges, and gives any maximum of the density on a bond between two like atoms of a non-metal or metalloid to those atoms.", "Electrons between the atoms, as in an electride, count as an atom's unless the density has a maximum there.", "The values leave out spin–orbit coupling.", "The remaining notes are on the crystal's structure and ground state.", "r²SCAN+rVV10 can give a metal moments that are too large, or that the real one lacks, and can choose the wrong order."], "caution": "The crystal's structure or ground state is in some doubt; see the notes after the results.", "values": {"mean_charges_e": {"Ta": 1.65, "Nb": 1.53, "Se": -0.79}, "charges_of_unlike_sites_e": {"Se1": -0.77, "Se2": -0.82}, "mean_basin_volumes_Å3": {"Ta": 14.0, "Nb": 13.9, "Se": 26.8}}, "structure": {"cell": {"a": 3.462, "c": 13.014}, "sites": [["Ta", "1a", 0, 0, 0], ["Nb", "1d", "1/3", "2/3", 0.5], ["Se", "2g", 0, 0, 0.3715], ["Se", "2h", "1/3", "2/3", 0.1278]], "relaxed_in": "r²SCAN+rVV10", "starting_structure": "a calculated one from the Open Quantum Materials Database"}, "ground_state": {"method": "r²SCAN+rVV10", "program": "our DFT code", "energy_above_hull_meV_per_atom": 2, "magnetic_order": "ferromagnetic", "kind_of_order_is_decided_in_this_method": false}, "notes_on_the_results": {"notes": ["The remaining notes are on the crystal's structure and ground state.", "The magnetic order is undecided, since the lowest states are too close to rank with confidence."]}, "run_times": {"this_property": ["Our DFT code, r²SCAN+rVV10 single point with Bader charges (6 atoms, 784 k-points, spin-polarised): 1.8 min on 4 vCPUs (AMD EPYC)."]}}